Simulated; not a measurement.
{"formula": "V3Co20B6", "space_group": "Fm-3m", "property": "phonon-limited electrical resistivity", "method": {"name": "An attempt at harmonic phonons and their coupling to each spin's electrons by linear response in PBEsol, without spin–orbit coupling, and then at the Boltzmann equation with the spins held as they came out, whose result our own script scales to the converged plasma energies", "program": "dft"}, "notes": ["Magnons and disorder of the spins are left out. They add to the resistivity and mix the two spins' currents, the more so the nearer the ordering temperature is, which isn't calculated here.", "These numbers are for spins that are held in order, which can itself make directions differ. If the real crystal orders only below 300 K, or not at all, then at 300 K its current isn't polarised, and any disordered moments may scatter more than the phonons do.", "It's in PBEsol since we don't run r²SCAN's linear response on magnets.", "The remaining notes are on the crystal's structure and ground state.", "r²SCAN puts the magnetic metals Cr, Fe and Co too low in energy beside many of their compounds, so one that has been made can seem unstable, most of all where that element is among its competing phases.", "r²SCAN can give a metal moments that are too large, or that the real one lacks, and can choose the wrong order."], "caution": "Some of these results are doubtful; see the notes after them.", "values": {"resistivity_300K_microohm_cm": null}, "structure": {"cell": {"a": 10.376}, "sites": [["V", "4a", 0, 0, 0], ["V", "8c", 0.25, 0.25, 0.25], ["Co", "32f", 0.3804, 0.3804, 0.3804], ["Co", "48h", 0, 0.1717, 0.1717], ["B", "24e", 0.2723, 0, 0]], "relaxed_in": "r²SCAN", "starting_structure": "a calculated one from the Materials Project"}, "ground_state": {"method": "r²SCAN", "program": "dft", "energy_above_hull_meV_per_atom": 66, "magnetic_order": "ferrimagnetic"}, "notes_on_the_results": {"notes": ["No value is given. PBEsol loses or turns 46% of its moments, so the response would be of another state than the ground state's. Either state may be the real one.", "Its Fermi surface has features that are too fine for the mesh. There were 2 runs, in which the phonons' mesh, the k-points and the Fermi surface's mesh stood for supercells of the following widths. At 15, 29 and 87 Å, the Fermi surface wasn't well resolved. At 15, 29 and 116 Å, the same happened. No larger mesh was tried, by our limits on a calculation's memory and time. The run's numbers follow all the same. They may be far off.", "The DFT code relaxed the crystal again in PBEsol, starting from the ground state's magnetic order, where its volume is 2.9% smaller. The moments within its atoms' spheres are 48% below the ground state's, and its net moment is 11.89 μB per formula unit, against the ground state's 21.51. Linear response gave its harmonic phonons and their coupling to each spin's electrons, on a mesh that stands for a supercell 15 Å wide.", "With the spins held as they came out, the Boltzmann equation gives a perfect crystal 54.9 μΩ cm from phonons at 300 K. The mean free path, weighted by the current, is 9.70 nm.", "Carriers, in PBEsol: those of the majority spin have a plasma energy of 1.37 eV and 0.14 states per eV per atom, with λ = 0.10 and λ_tr = 0.10. Those of the minority have a plasma energy of 1.37 eV and 0.88 states per eV per atom, with λ = 0.80 and λ_tr = 0.87. λ_tr counts each collision by how much it turns the current.", "By Ziman's formula, each spin's conductivity goes as its plasma energy squared over λ_tr. If only phonons scatter, and no collision flips a spin, the current's spin polarisation is then +80%.", "By Drude's formula, the resistivity is scaled from the plasma energies on the Fermi surface's mesh to the converged ones. On half as many points along each axis of that mesh, it differs by 3%. For any spin that carries much of the current, the full mesh's density of states is within 3% of the converged one. These numbers are from the run at 15, 29 and 116 Å."], "on_the_method": {"known_error": "It leaves out magnons and disorder of the spins, and in our tests it gave 0.24 to 0.79 times the measured resistivities of seven magnets that are ordered at 300 K, and Fe's current a polarisation of 21%, against 77% measured in a film (arXiv:2412.20531). Those runs had passed the checks that this one failed."}}, "run_times": {"this_property": ["PBEsol single point (29 atoms, 3×3×3 k-mesh, spin-polarised): 15 s on 4 vCPUs (Intel Xeon).", "PBEsol single point (29 atoms, 7×7×7 k-mesh, spin-polarised): 23 s on 16 vCPUs (Intel Xeon).", "PBEsol relaxation (29 atoms, 5×5×5 k-mesh, spin-polarised, 6 steps): 12 s on 16 vCPUs (Intel Xeon).", "PBEsol DFPT electron–phonon coupling with its ground state and Boltzmann resistivity, 2 runs (29 atoms, 4×4×4 k-mesh, 2×2×2 q-mesh, spin-polarised): 4.2 h (16×16×16 fine k- and q-mesh) and 8.5 h (12×12×12 fine k- and q-mesh) on 60 vCPUs.", "Together these used 762 vCPU-hours."]}}